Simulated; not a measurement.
{"formula": "NbFe6Ge6", "space_group": "P6/mmm", "property": "surface energy and work function", "of": {"face": "(1 0 -1 1)", "termination": "2 Ge, with 3 Fe at 0.32 Å beneath it as cut"}, "method": {"name": "r²SCAN on a slab", "program": "dft", "known_error": "In our r²SCAN tests on four faces of Fe and Ni, work functions were 0.25 to 1.0 eV too low, and Fe's mean surface energy matched measurement; other magnets' are untested."}, "notes": ["The slab was started in the crystal's magnetic order, and no other was tried at the face.", "The surface stress is rough: in our test on one face of a metal, it went from 0.8 to 1.9 N/m with the mesh and the thickness.", "The moments are sizes, for each element's outermost atoms, however deep those lie. Each is within a sphere whose radius is about 0.4 of its atom's shortest bond, so a change in that bond at the face changes the value by that alone.", "The slab is bare and stoichiometric. A learned potential (PET-OMat) chose its cut and starting positions, from which r²SCAN relaxed it. A reconstruction may have been missed, and no other thickness was tried.", "The remaining notes are on the crystal's structure and ground state.", "r²SCAN puts the magnetic metals Cr, Fe and Co too low in energy beside many of their compounds, so one that has been made can seem unstable, most of all where that element is among its competing phases.", "r²SCAN can give a metal moments that are too large, or that the real one lacks, and can choose the wrong order."], "structure": {"cell": {"a": 5.017, "c": 8.115}, "sites": [["Nb", "1a", 0, 0, 0], ["Fe", "6i", 0.5, 0, 0.2497], ["Ge", "2c", "1/3", "2/3", 0], ["Ge", "2d", "1/3", "2/3", 0.5], ["Ge", "2e", 0, 0, 0.333]], "relaxed_in": "r²SCAN", "starting_structure": "a calculated one from the Materials Project", "slab": {"atoms": 39, "thickness_A": 11.5, "surface_cell": {"a": 5.02, "b": 9.54, "gamma": 74.8}}}, "values": {"surface_energy_J_per_m2": 1.36, "work_function_eV": 4.59, "tensile_surface_stress_averaged_over_directions_N_per_m": 2.4, "outer_atoms_move_out_from_slab_middle_A": {"Ge": 0.02}, "moment_within_spheres_of_topmost_atoms_μB": {"Fe": 2.77}, "their_moment_within_spheres_in_the_crystal_μB": {"Fe": 2.5}}, "ground_state": {"method": "r²SCAN", "program": "dft", "energy_above_hull_meV_per_atom": 11, "magnetic_order": "antiferromagnetic"}, "notes_on_the_results": {"notes": ["The cut breaks 21.7 Fe–Ge (2.49 to 2.60 Å), 8.7 Fe–Fe (2.51 Å), 8.7 Nb–Fe (3.22 Å), 4.3 Nb–Ge (2.90 Å) and 2.2 Ge–Ge (2.71 Å) bonds per nm², for the two new faces together."]}, "run_times": {"this_property": ["The learned potential PET-OMat, first guess at the structure, which DFT may not use (13 atoms): 14 s on 4 vCPUs (AMD EPYC).", "The learned potential PET-OMat, screening and relaxations of candidate slabs, 3 runs (at most 96 atoms): from 61 s (1 face) to 2.8 min (12 faces) on 16 vCPUs, summing to 5.1 min.", "r²SCAN relaxation in a fixed cell (26 atoms, 64 k-points, spin-polarised, cell with vacuum, 4 steps): 3.0 min on 4 vCPUs (Intel Xeon Platinum 8259CL).", "r²SCAN relaxation in a fixed cell (52 atoms, 40 k-points, spin-polarised, cell with vacuum, 6 steps): 9 s on one H100 GPU.", "r²SCAN relaxation in a fixed cell (39 atoms, 40 k-points, spin-polarised, cell with vacuum, 5 steps): 4.0 min on 16 vCPUs (AMD EPYC).", "r²SCAN single point, 3 runs (spin-polarised): from 64 s (13 atoms, 968 k-points) to 4.6 min (13 atoms, 1,155 k-points) on 4 vCPUs (Intel Xeon), summing to 8.7 min.", "r²SCAN single point, 3 runs (spin-polarised): from 1.8 min (13 atoms, 1,122 k-points) to 4.2 min (52 atoms, 77 k-points, cell with vacuum) on 16 vCPUs, summing to 9.2 min.", "r²SCAN single point (39 atoms, 77 k-points, spin-polarised, cell with vacuum): 9 s on one H100 GPU.", "r²SCAN relaxation in a fixed cell (39 atoms, 32 k-points, spin-polarised, cell with vacuum, 6 steps): 3.3 min on 16 vCPUs (AMD EPYC).", "r²SCAN single point (39 atoms, 66 k-points, spin-polarised, cell with vacuum): 3.0 min on 16 vCPUs (AMD EPYC).", "Together these used 7.3 vCPU-hours and 18 s of an H100.", "These runs were for 4 cuts of its faces together."]}}